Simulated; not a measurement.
{"formula": "TeSe2", "space_group": "R-3m", "property": "dielectric response", "method": {"name": "r²SCAN perturbation theory for the field, and r²SCAN+rVV10 finite displacements for the vibrations, at 0 K", "program": "dft", "known_error": "In our tests against measurements, in r²SCAN, electronic permittivities were typically 5% off (81 crystals)."}, "notes": ["The remaining notes are on the crystal's structure and ground state.", "The ground state's two gaps alone don't show whether spin–orbit coupling has inverted the bands.", "With spin–orbit coupling a gap in r²SCAN+rVV10 is usually too narrow, unless the bands are inverted, so it needn't be nearer the real one than the gap without."], "caution": "Some of these results are doubtful; see the notes after them.", "values": {"static_permittivity": null, "electronic_permittivity": null, "ionic_permittivity": null, "refractive_index": null, "principal_refractive_indices": null, "birefringence": null, "reflectance_below_the_gap": null, "electronic_polarisability_Å3_per_formula_unit": null, "static_permittivity_tensor": null, "electronic_permittivity_tensor": null, "born_charges_e": null, "infrared_active_frequencies_cm-1": null, "permittivity_that_each_adds": null, "other_optical_frequencies_cm-1": null, "highest_polar_longitudinal_frequency_cm-1": null}, "structure": {"cell": {"a": 3.937, "c": 18.793}, "sites": [["Te", "3a", 0, 0, 0], ["Se", "6c", 0, 0, 0.2448]], "relaxed_in": "r²SCAN+rVV10", "starting_structure": "a calculated one from the Alexandria database"}, "ground_state": {"method": "r²SCAN+rVV10", "program": "dft", "energy_above_hull_meV_per_atom": 18, "magnetic_order": "none"}, "notes_on_the_results": {"notes": ["The numbers that follow are only as calculated, and are too unsure to count as results. In r²SCAN+rVV10 the least direct gap is only 0.23 eV, which is too small for us to rely on the response to a field.", "Electronic permittivity ε∞, with the ions held: 23.74 in the plane of a and b and 11.04 along c, with a mean of 19.51. Well below the gap and above the vibrations, the mean gives a refractive index of 4.417, and the birefringence is 1.549, with the lower index for a field along c.", "Born charges in e, as means over directions: Te +6.32 (principal values +0.88, +9.04 and +9.04), Se −3.16 (principal values −4.52, −4.52 and −0.44).", "Static permittivity, with the ions free and the cell held: 155 in the plane of a and b and 11.2 along c, with a mean of 107. Of the 87.8 that the ions add to the mean permittivity, 87.8 comes from the vibration at 72 cm⁻¹ (kinetic energy 55% Te and 45% Se). The polar vibrations' mean frequency, weighted by what each adds and taken over inverse squares, is 72 cm⁻¹.", "Optical vibrations at Γ, without the longitudinal shift, in cm⁻¹: 72* (×2), 138 (×2), 164, 222*. Those marked * are infrared-active. The lowest optical vibration's kinetic energy is 55% Te and 45% Se, and the highest one's 55% Te and 45% Se. With the field that a long polar wave brings, the highest frequency in any direction is 224 cm⁻¹.", "Spin–orbit coupling more than halves the gap in r²SCAN+rVV10, so these values, which leave it out, may be far off.", "The remaining notes are on the crystal's structure and ground state.", "The crystal lies 18 meV per atom above another structure of this formula, one from the Materials Project in space group C2, whose strongest bonds, judged by their lengths, form chains.", "In r²SCAN+rVV10, a gap as narrow as this crystal's is often half the real one, or less."]}, "run_times": {"this_property": ["r²SCAN+rVV10 finite-difference Γ-point phonons with their ground state (3 atoms, 500 k-points): 23 s on 16 vCPUs (AMD EPYC).", "r²SCAN DFPT permittivity and Born charges with their ground state (3 atoms, 500 k-points, 2,048-point k-mesh for the field's response in a reduced basis): 6.8 min on 4 vCPUs (AMD EPYC).", "Together these used 34 vCPU-minutes."]}}